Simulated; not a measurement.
{"formula": "CaLaMnCrO6", "space_group": "Pc", "property": "Bader charges", "method": {"name": "r²SCAN+U (U = 1.7 eV on Mn and 1 eV on Cr), with Bader's analysis of the density", "program": "our DFT code", "known_error": "In our tests on over 100 crystals, our DFT code's and VASP's mean charges of an element differed by 0.01 e in the median, and by about 0.3 e at most, in perchlorates, where our DFT code's match a calculation with all the electrons."}, "notes": ["A Bader charge is not an oxidation state: in a salt it's usually smaller, and in an alloy it also counts how the atoms share the space.", "Our own script averages the atoms' charges, and gives any maximum of the density on a bond between two like atoms of a non-metal or metalloid to those atoms.", "The remaining notes are on the crystal's structure and ground state.", "In our tests on oxides, the gap in r²SCAN with a U missed measured ones by 0.5 eV on average, and was about as often too wide as too narrow.", "r²SCAN+U can choose the wrong magnetic order, or give one to a crystal that really has none."], "values": {"mean_charges_e": {"Ca": 1.61, "La": 2.16, "Mn": 2.01, "Cr": 1.87, "O": -1.27}, "mean_basin_volumes_Å3": {"Ca": 11.3, "La": 16.6, "Mn": 6.5, "Cr": 7.4, "O": 11.5}}, "structure": {"cell": {"a": 5.394, "b": 5.393, "c": 9.325, "beta": 125.25}, "sites": [["Ca", "2a", 0, 0.2159, 0], ["La", "2a", 0.4893, 0.2708, 0.4999], ["Mn", "2a", 0.2432, 0.2505, 0.7503], ["Cr", "2a", 0.7423, 0.2512, 0.2494], ["O", "2a", 0.0563, 0.0229, 0.281], ["O", "2a", 0.4163, 0.4718, 0.2129], ["O", "2a", 0.4834, 0.0313, 0.7189], ["O", "2a", 0.5579, 0.2579, 0.9945], ["O", "2a", 0.9393, 0.2373, 0.505], ["O", "2a", 1.0018, 0.4616, 0.7867]], "relaxed_in": "r²SCAN+U (U = 1.7 eV on Mn and 1 eV on Cr)", "starting_structure": "a calculated one from the Alexandria database"}, "ground_state": {"method": "r²SCAN+U", "program": "our DFT code", "energy_above_hull_meV_per_atom": 0, "magnetic_order": "ferrimagnetic"}, "run_times": {"this_property": ["Our DFT code, r²SCAN+U single point with Bader charges (20 atoms, 200 k-points, spin-polarised): 72 s on 16 vCPUs (AMD EPYC)."]}}